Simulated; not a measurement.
{"formula": "YZnF6", "space_group": "Fm-3m", "property": "optical response and colour of a metal", "method": {"name": "r²SCAN", "program": "our DFT code", "known_error": "In our tests on 21 metals, its reflectance near 633 nm missed the measured one by 4 percentage points in the median, but by 19 to 28 in copper, TiN and AuAl₂, and in an earlier test by 38 in VN."}, "notes": ["The spectrum is that of independent particles, without local fields or spin–orbit coupling. The free electrons' damping isn't calculated, but taken as 0.1 eV. The transitions between bands are smeared by 0.1 eV, and their lifetimes, which would smooth peaks and dips, are left out.", "A reflectance is a flat surface's at normal incidence, and the colour is that of its mirror reflection in daylight. They and ε are means over polarisations. The film is free-standing and has that mean ε, and the sunlight is AM1.5G. The sphere is far smaller than the wavelength, and a value for a range is a mean over photon energy. The dip is the lowest clear local minimum from 390 to 750 nm, and its place is only rough.", "These are the figures of the magnetic order that is given, and can change much with that order. The plasma energy and colour can be far off if the moments are false.", "The lowest plasmon is taken as the first energy at which ε₁ rises through zero with an ε₂ under 2, or under 5 if that zero is sharp. The strongest peak of energy loss can lie far higher.", "The remaining notes are on the crystal's structure and ground state.", "Without a U, r²SCAN can turn an insulating oxide or halide with moments into a metal.", "r²SCAN can give a metal moments that are too large, or that the real one lacks, and can choose the wrong order."], "caution": "The crystal's structure or ground state is in some doubt; see the notes after the results.", "values": {"unscreened_plasma_energy_of_free_electrons_eV": 1.9, "lowest_plasmon_eV": 1.55, "interband_onset_eV": null, "width_of_clear_window_above_plasmon_eV": 0.98, "reflectance_percent": {"450 nm": 7, "550 nm": 1, "633 nm": 1, "650 nm": 2}, "permittivity_at_633_nm": {"ε1": 0.7, "ε2": 0.11}, "dip_in_reflectance": {"wavelength_nm": 600, "reflectance_percent": 0}, "interband_ε2": {"0.5 eV": 4.8, "0.75 eV": 0.07, "1 eV": 1.0, "1.25 eV": 0.46, "1.5 eV": 0.23, "2 eV": 0.03, "3 eV": 1.2, "5 eV": 0.0}, "colour_CIELAB": {"L*": 14, "a*": 3, "b*": -29, "C*": 29}, "sunlight_absorbed_by_an_opaque_piece_percent": 69, "daylight_through_a_10_nm_film_percent": 98, "absorption_of_a_small_sphere_in_water_um2_per_um3": {"400 to 700 nm": 7.8, "700 to 1350 nm": 24}, "mean_interband_ε2_from_800_to_2500_nm": 0.65}, "structure": {"cell": {"a": 8.16}, "sites": [["Y", "4a", 0, 0, 0], ["Zn", "4b", 0.5, 0.5, 0.5], ["F", "24e", 0.2646, 0, 0]], "relaxed_in": "r²SCAN", "starting_structure": "a calculated one from the Alexandria database"}, "ground_state": {"method": "r²SCAN", "program": "our DFT code", "energy_above_hull_meV_per_atom": 154, "magnetic_order": "ferromagnetic", "kind_of_order_is_decided_in_this_method": false}, "repeats": [{"of": "a metal's optical spectrum", "report": ["Where the record gives no value, any figure that this repeat has for it isn't a value either.", "Optical spectrum by independent particles, in VASP with r²SCAN, on the structure that r²SCAN relaxed in our DFT code, without local fields or spin–orbit coupling. It takes from our DFT code what the highest bands add to ε₁. The free electrons' damping isn't calculated, but taken as 0.1 eV. VASP smears the transitions by 0.18 eV, against 0.1 in our DFT code, so more of the lowest ones' absorption can show at 0.5 eV.", "The free electrons' plasma energy is 1.81 eV. With the other transitions, the lowest plasmon lies at 1.49 eV, where the mean ε₁ rises through zero and ε₂, with the free electrons' part, is 0.51.", "The transitions between bands give a mean ε₂ of 6.5 at 0.5 eV, 0.95 at 1 eV, 0.11 at 2 eV, 1.1 at 3 eV and 0.00 at 5 eV. Up to 8 eV, it has a peak of 1.4 at 2.7 eV. It is already over 1 at 0.3 eV, the lowest energy that is looked at, so no onset is given. But it falls under 1 higher up. Counting only energies below 5 eV, it stays there longest from 3.10 eV, and that stretch ends at 9.49 eV. It stays under 1 from the plasmon up to 2.40 eV, which is a clear window of 0.91 eV.", "At 633 nm (1.96 eV) the mean ε is 1.1 + 0.16i, which carries no surface plasmon at this wavelength, so that the quality −ε₁/ε₂ counts as 0, and a flat surface reflects 0%, as a mean over polarisations.", "It reflects 7% at 450 nm, 3% at 550 nm and 0% at 650 nm, with a dip to 0% at 639 nm. In daylight that is a lightness L* of 21, with a* = −13 (red is positive and green negative) and b* = −17 (yellow is positive and blue negative), for a chroma of 21.", "An opaque piece absorbs 74% of sunlight (AM1.5G), and a free film 10 nm thick would pass 93% of daylight.", "A sphere of it in water, far smaller than the wavelength, has a cross-section for absorption, in μm² for each μm³, of 9.3 from 400 to 700 nm and 18 from 700 to 1350 nm, as means over photon energy. Between 0.5 and 5 eV its most prominent peak is at 0.90 eV, where it is 73 and ε is −3.4 + 1.3i. The sphere's plasmon needs ε₁ near −3.5 and a small ε₂.", "From 800 to 2500 nm the transitions between bands give a mean ε₂ of 1.1. Within that range their ε₂ is 6.5 at 0.5 eV, 0.72 at 0.75 eV, 0.95 at 1 eV, 0.60 at 1.25 eV and 0.41 at 1.5 eV.", "These values are from the mean of the spectra on several k-meshes, whose plasma energies are 1.8, 1.8 and 1.8 eV."]}], "notes_on_the_results": {"notes": ["With the transitions between bands, the lowest plasmon lies at 1.55 eV, where the mean ε₁ rises through zero and ε₂, with the free electrons' part, is 0.36.", "Up to 8 eV, the mean ε₂ of the transitions between bands has local peaks of 1.1 at 1.1 eV and 1.4 at 2.8 eV. It is already over 1 at 0.3 eV, the lowest energy that is looked at, so no onset is given. But it falls under 1 higher up. Counting only energies below 5 eV, it stays there longest from 3.26 eV, and that stretch ends at 9.48 eV. It stays under 1 from the plasmon up to 2.53 eV, which is a clear window of 0.98 eV.", "Between 0.5 and 5 eV, a small sphere of it in water absorbs with its most prominent peak at 0.91 eV, where its cross-section for each volume is 101 μm² per μm³ and ε is −3.6 + 0.96i. The sphere's plasmon needs ε₁ near −3.5 and a small ε₂.", "The remaining notes are on the crystal's structure and ground state.", "The magnetic order is undecided, since the lowest states are too close to rank with confidence.", "The Zn ions lie on a symmetry axis and, by a rough count from the net moment, may have their d level partly filled. Uniform strains that split it led to no clearly lower state, but no run started from a Jahn–Teller distortion that alternates from ion to ion. So r²SCAN could have missed a gap that needs such a distortion, or an order of the orbitals or charges."]}, "run_times": {"this_property": ["Our DFT code, r²SCAN single point with independent-particle optics (8 atoms, 1,024 k-points, 79 bands, k·p interpolation between the k-points, spin-polarised): 76 s on 4 vCPUs (Intel Xeon)."]}}